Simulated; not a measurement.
{"formula": "V4Si2CN", "space_group": "P-3m1", "property": "plasma frequency and Fermi velocity", "method": {"name": "r²SCAN", "program": "The DFT code and BoltzTraP2 26.3.1", "known_error": "In our tests on 28 metals, its plasma frequencies missed the measured ones by 13% in the median and were mostly too high, most of all in the magnets Fe and FeSn, at 1.7 and 2.6 times the measured."}, "notes": ["BoltzTraP2 interpolated the bands from 720 irreducible k-points. The sums over the Fermi surface are at 300 K, without spin–orbit coupling. The plasma frequency is Drude's, unscreened. All electrons are taken to have one mean free path λ, which isn't calculated. Correlations that make electrons heavier are left out."], "structure": {"cell": {"a": 2.933, "c": 11.931}, "sites": [["V", "2d", "1/3", "2/3", 0.0934], ["V", "2d", "1/3", "2/3", 0.4097], ["Si", "2d", "1/3", "2/3", 0.7487], ["C", "1a", 0, 0, 0], ["N", "1b", 0, 0, 0.5]], "relaxed_in": "r²SCAN", "starting_structure": "a calculated one from the Open Quantum Materials Database"}, "values": {"plasma_frequency_eV": 3.97, "rms_fermi_velocity_1e5_m_per_s": 3.2, "resistivity_times_mean_free_path_1e-16_ohm_m2": 11.4, "lowest_plasma_frequency_eV": 2.64, "highest_plasma_frequency_eV": 4.49, "resistivity_times_mean_free_path_along_best_axis_1e-16_ohm_m2": 9.04, "resistivity_times_mean_free_path_along_worst_axis_1e-16_ohm_m2": 23.7}, "ground_state": {"method": "r²SCAN", "program": "dft", "energy_above_hull_meV_per_atom": 121, "magnetic_order": "none"}, "notes_on_the_results": {"notes": ["The plasma frequency is 4.49 eV in the ab plane and 2.64 along c, with a root mean square of 3.97. On their own k-mesh, these sums have 0.65 states per eV and atom at the Fermi level.", "The resistivity times λ is 9.04 × 10⁻¹⁶ Ω m² in the ab plane and 23.7 along c, with a harmonic mean of 11.4."]}, "run_times": {"this_property": ["r²SCAN single point with band energies (8 atoms, 676 k-points, bands at 101 k-points): 9 s on 4 vCPUs (AMD EPYC).", "r²SCAN single point with band energies, 4 runs (8 atoms, 676 k-points): from 5 s (bands at 288 k-points) to 12 s (bands at 320 k-points) on 16 vCPUs, summing to 34 s.", "BoltzTraP2, band interpolation and Boltzmann transport, 3 runs (8 atoms, 6 bands): from 7 s (101 irreducible k-points) to 7 s (720 irreducible k-points) on 4 vCPUs (Intel Xeon), summing to 21 s.", "Together these used 11 vCPU-minutes."]}}